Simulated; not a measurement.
{"formula": "In3HfF7", "space_group": "Cm", "property": "point defect", "of": {"defect": "F vacancy", "site_is_one_of": [["F", "2a", 0.0097, 0, 0.3316], ["F", "2a", 0.397, 0, 0.2818], ["F", "2a", 0.6874, 0, 0.9435], ["F", "4b", 0.1852, 0.3203, 0.301], ["F", "4b", 0.3748, 0.1794, 0.9224]]}, "method": {"name": "r²SCAN+rVV10 supercell at one k-point, searched from several starting structures in PBEsol, corrected for its size, and set against HSE06's band edges", "program": "VASP 6.6.1, with our DFT code for the band edges and the permittivity, and pydefect 0.10.1 for the correction", "known_error": "Seven anion vacancies' levels were 0.6 eV from measured ones on average; formation energies were 0.5 eV off for Schottky and Frenkel pairs, nearly all in halides, and a like calculation of neutral oxygen vacancies was 0.8 eV off."}, "notes": ["The remaining notes are on the crystal's structure and ground state.", "The gap of a halide in r²SCAN+rVV10 is typically 25 to 35% too narrow, by our tests."], "caution": "Some of these results are doubtful; see the notes after them.", "values": {"stable_charges": null, "transition_levels": null, "formation_energy_with_fermi_level_at_valence_band_top_eV": null, "formation_energy_with_fermi_level_in_mid_gap_eV": null}, "structure": {"cell": {"a": 8.211, "b": 8.027, "c": 6.977, "beta": 115.27}, "sites": [["In", "2a", 0, 0, 0], ["In", "4b", 0.0123, 0.2337, 0.542], ["Hf", "2a", 0.5327, 0, 0.0982], ["F", "2a", 0.0097, 0, 0.3316], ["F", "2a", 0.397, 0, 0.2818], ["F", "2a", 0.6874, 0, 0.9435], ["F", "4b", 0.1852, 0.3203, 0.301], ["F", "4b", 0.3748, 0.1794, 0.9224]], "relaxed_in": "r²SCAN+rVV10", "starting_structure": "a calculated one from the Alexandria database"}, "ground_state": {"method": "r²SCAN+rVV10", "program": "our DFT code", "energy_above_hull_meV_per_atom": 85, "magnetic_order": "none"}, "notes_on_the_results": {"notes": ["By its imaginary polar vibration the perfect crystal would distort at 0 K, and these numbers are for the undistorted form.", "Charges from +1 to −1 were calculated, in a supercell of 55 atoms whose images lie 10.3 Å apart. There, at one mean-value k-point, away from Γ, VASP relaxed four defect structures with PBEsol, and then, with r²SCAN+rVV10, the best at each charge that the defect held. A relaxation stops, often at its first step in the second functional, once it is predicted to gain under 4 meV more in the first or 8 meV in the second, and that gain is counted. One that runs out of steps may have up to 50 meV left. The size correction (after Kumagai and Oba) uses a static permittivity taken as 16 to 32 by axis. In our DFT code's perturbation theory with r²SCAN a polar vibration is imaginary, at 56i cm⁻¹, so the crystal has no static permittivity of its own, and that vibration is taken as real and very soft. Of the five sites that F has, only three were calculated.", "The band edges are HSE06's, by our DFT code, 2.9 eV apart. Aligned by the mean electrostatic potential, HSE06's valence-band top lies 0.21 eV below r²SCAN+rVV10's, and its conduction-band bottom 0.32 eV above r²SCAN+rVV10's, whose gap is 2.39 eV with the supercell's settings. These values leave out spin–orbit coupling, which narrows the ground state's gap by 0.02 eV. Unless it is said below, a deep level stays put while those edges move, so its depth changes by that edge's shift.", "The defect's levels aren't settled, since at a charge of +1 and −1 the whole cell rearranged. Started from the same rearrangement, the perfect supercell falls by 0.31 eV in PBEsol, so at the search's rough settings the crystal itself isn't stable.", "These further numbers aren't settled. States at a charge of +1 and −1 aren't counted, since the whole cell rearranged. If they are counted, then by r²SCAN+rVV10's own states, at +1 and −1, (+1/−1) lies 0.35 eV below the conduction-band bottom. A rearranged cell's energy may include the 0.31 eV that the perfect supercell gains too. The formation energy in mid-gap is then −0.16 eV, under the conditions of growth that favour the defect most.", "The remaining notes are on the crystal's structure and ground state.", "The crystal's relaxation moved far from the starting structure."]}, "run_times": {"this_property": ["Our DFT code, r²SCAN single point, 2 runs (11 atoms): 18 s (45 k-points) and 49 s (192 k-points) on 4 vCPUs (Intel Xeon).", "Our DFT code, r²SCAN single point with band energies (11 atoms, 45 k-points, bands at 107 k-points): 10 s on 16 vCPUs (Intel Xeon).", "Our DFT code, r²SCAN single point with band energies, 3 runs (11 atoms): from 19 s (45 k-points, bands at 15 k-points) to 33 s (45 k-points, bands at 47 k-points) on 4 vCPUs (Intel Xeon), summing to 82 s.", "Our DFT code, HSE06 single point with band energies (11 atoms, 45 k-points, bands at 3 k-points): 63 s on 16 vCPUs (AMD EPYC).", "Our DFT code, r²SCAN DFPT Γ-point phonons, permittivity and Born charges with their ground state (11 atoms, 100 k-points, further k-points of its own for the field's response): 78 s on 16 vCPUs (Intel Xeon).", "pydefect, finite-size charge corrections, 7 runs: 1 to 3 s each on 4 vCPUs (AMD EPYC), summing to 14 s.", "Its runs, timed or not, include those on the perfect crystal, and any on an element, but not those behind its hull of competing phases."]}}